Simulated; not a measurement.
{"formula": "K2PaU2Se6", "space_group": "C2/m", "property": "magnetic ordering temperature, exchange couplings and magnons", "method": {"name": "r²SCAN+rVV10 fit to collinear orders' energies, with a classical Monte Carlo", "program": "The DFT code and UppASD 6.0.2", "known_error": "Our tests had too few crystals with such spins to give its error."}, "notes": ["These values belong to the calculated collinear order, which may well not be the real one, and another order would have others.", "Because of the f moments of Pa and U, none of the figures below is given as a value.", "The Curie–Weiss temperature is much rougher than an ordering temperature, and can have the wrong sign where couplings compete.", "The remaining notes are on the crystal's structure and ground state.", "Few compounds of Pa have been made, so a missing competing phase is likelier than usual.", "A partly filled 5f shell has several states in r²SCAN, and a calculation can end in one that is up to 0.1 eV per atom above the lowest, with another gap and another ranking of the magnetic orders.", "The ground state's moments on protactinium and uranium are the spins alone, without the orbital moments that spin–orbit coupling brings. The real moments on protactinium and uranium, and their order, may be quite different, or they may vanish.", "r²SCAN puts the filled 5f levels of protactinium and uranium too high and the empty ones too low, so the real gap may be much wider than r²SCAN's.", "The ground state's two gaps alone don't show whether spin–orbit coupling has inverted the bands.", "With spin–orbit coupling a gap in r²SCAN+rVV10 is usually too narrow, unless the bands are inverted, so it needn't be nearer the real one than the gap without.", "r²SCAN+rVV10 can choose the wrong magnetic order, or give one to a crystal that really has none."], "caution": "Some of these results are doubtful; see the notes after them.", "structure": {"cell": {"a": 7.322, "b": 12.622, "c": 8.088, "beta": 107.56}, "sites": [["K", "4g", 0, 0.1683, 0], ["Pa", "2c", 0, 0, 0.5], ["U", "4h", 0, 0.3343, 0.5], ["Se", "4i", 0.2555, 0, 0.2902], ["Se", "8j", 0.2333, 0.164, 0.709]], "relaxed_in": "r²SCAN+rVV10", "starting_structure": "a calculated one from the Alexandria database"}, "values": {"curie_temperature_K": null}, "ground_state": {"method": "r²SCAN+rVV10", "program": "dft", "energy_above_hull_meV_per_atom": 32, "magnetic_order": "ferromagnetic", "kind_of_order_is_decided_in_this_method": false}, "notes_on_the_results": {"notes": ["Those differ slightly, which adds to the error of any difference between the runs, and can by itself fail a check.", "The couplings are from the energies of collinear orders, with the relaxed crystal held. 15 runs were made, in cells of up to 22 atoms, of which 1 is left out, for moments that changed their sizes or directions. The k-meshes have 30 to 63 points.", "They are fitted to E = −Σ J e·e over pairs of unit vectors, so a positive J favours parallel spins. There are 8 couplings, out to 8.1 Å, which take in those of longer bonds. The fit has no separate term for 4 bonds within that reach, the shortest at 7.32 Å, so their couplings are either missing or taken in by others. The fit misses the energies by 0.01 meV per spin, where those energies span 35 meV per spin. The spins are Pa 1.0 and U 3.0 μB, by the orders' net moments. Spin–orbit coupling is left out, and the functional describes the f moments of Pa and U badly, so what follows may be far from the truth.", "The chief couplings in meV, each with the first atom's number of such neighbours: U–U +14.3 (1 at 4.18 Å), +10.1 (2 at 4.23 Å), +1.1 (4 at 7.30 Å); Pa–U +5.8 (4 at 4.22 Å), +5.3 (2 at 4.22 Å), +0.01 (4 at 8.08 Å); Pa–Pa +0.7 (4 at 7.30 Å), −0.5 (2 at 7.32 Å).", "All of one atom's couplings add up to: Pa +35.5, U +55.7 meV.", "In the model this order is stable against every small turn, so no spiral, canting or other order lies lower.", "In a classical Monte Carlo (UppASD) it orders at 94 K, against 195 K in mean field. In one direction its order has next to no stiffness, since its layers or chains are hardly coupled or since couplings cancel, and a lone layer or chain of such spins never quite orders. So the Monte Carlo's figure is only an estimate: the temperature at which the order spreads across the finite sample that was simulated, or across one of its layers. Whether and where the real crystal orders would depend on its anisotropy and on quantum fluctuations, which are left out. The Curie–Weiss temperature is +184 K for these classical spins.", "Magnons, by UppASD's linear spin-wave theory without anisotropy: their band is 81 meV wide, and the stiffness D of ħω = Dq² is 34 meV Å², the geometric mean of three principal values that run from 0.90 to 240. That is an exchange stiffness A of 0.27 pJ/m.", "With the same couplings, quantum spins that all had one S would have mean-field and Curie–Weiss temperatures (S + 1)/S times as large as these classical ones. But the model's moments differ in size, and if the real spins do too, no such factor holds.", "The remaining notes are on the crystal's structure and ground state.", "The magnetic order is undecided, since the lowest states are too close to rank with confidence.", "The gap depends on the order: in r²SCAN+rVV10 and on the same k-points, another state, with opposed spins and no net moment, has a gap that is 0.09 eV wider."]}, "run_times": {"this_property": ["r²SCAN+rVV10 single point, 12 runs (spin-polarised): from 48 s (11 atoms, 63 k-points) to 6.3 min (22 atoms, 30 k-points) on 16 vCPUs, summing to 33 min.", "r²SCAN+rVV10 single point, 3 runs (22 atoms, 32 k-points, spin-polarised): 51 s to 1.7 min each on 16 vCPUs (Intel Xeon), summing to 3.7 min.", "UppASD, classical Heisenberg Monte Carlo temperature scan with the model's ground state and spin waves (3 spins and 20 couplings per cell, supercells of some thousands of spins): 39 s on 16 vCPUs (AMD EPYC).", "Together these used 9.8 vCPU-hours."]}}